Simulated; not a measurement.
{"formula": "Ba2SrWO6", "space_group": "C2/m", "property": "dielectric response", "method": {"name": "r²SCAN perturbation theory, at 0 K", "program": "dft", "known_error": "In our tests against measurements, in r²SCAN, electronic permittivities under 5, in transition metals' compounds, were typically 10% off (4 crystals), and static ones from 20 to 40 were 16% off (20, mostly measured at room temperature)."}, "notes": ["The indices and the reflectance, at normal incidence, hold well below the gap and above the vibrations, and the polarisability is by Clausius and Mossotti's relation. A single permittivity is a mean over directions, and the single index and the reflectance follow from the mean electronic permittivity. The principal indices are listed lowest first, and the birefringence is their spread.", "Tensors have x along a and y in the plane of a and b, and a Born tensor is that of the atom at its site's listed position, with a row for each direction of the field. An element's sites are numbered in the structure's order.", "The listed frequencies are harmonic, at Γ and transverse, with each degenerate set given once. Stability away from Γ wasn't calculated.", "The values leave out spin–orbit coupling.", "The remaining notes are on the crystal's structure and ground state.", "In a wide-gap oxide of Ti, V, Nb, Ta, Mo or W, the gap in r²SCAN is typically 0 to 15% below the measured edge of absorption, by our tests."], "structure": {"cell": {"a": 10.444, "b": 6.036, "c": 6.138, "beta": 125.03}, "sites": [["Ba", "4i", 0.2477, 0, 0.7409], ["Sr", "2a", 0, 0, 0], ["W", "2d", 0, 0.5, 0.5], ["O", "4i", 0.2815, 0, 0.2089], ["O", "8j", 0.0404, 0.2749, 0.3233]], "relaxed_in": "r²SCAN", "starting_structure": "a calculated one from the Materials Project"}, "values": {"static_permittivity": 24.9, "electronic_permittivity": 4.1, "ionic_permittivity": 20.8, "refractive_index": 2.03, "principal_refractive_indices": [2.022, 2.023, 2.031], "birefringence": 0.009, "reflectance_below_the_gap": 0.115, "electronic_polarisability_Å3_per_formula_unit": 19.2, "static_permittivity_tensor": [[24.6, 0, 1.6], [0, 30.8, 0], [1.6, 0, 19.2]], "electronic_permittivity_tensor": [[4.11, 0, -0.02], [0, 4.09, 0], [-0.02, 0, 4.11]], "born_charges_e": [{"site": "Ba", "mean": 2.72, "tensor": [[2.69, 0, -0.01], [0, 2.72, 0], [-0.2, 0, 2.76]]}, {"site": "Sr", "mean": 3.08, "tensor": [[3.03, 0, -0.28], [0, 3.0, 0], [0.24, 0, 3.2]]}, {"site": "W", "mean": 7.12, "tensor": [[7.28, 0, -0.18], [0, 7.08, 0], [0.29, 0, 7.02]]}, {"site": "O1", "mean": -2.61, "tensor": [[-2.84, 0, -1.12], [0, -1.71, 0], [-1.2, 0, -3.29]]}, {"site": "O2", "mean": -2.61, "tensor": [[-2.5, 0.91, 0.68], [0.91, -3.03, -0.75], [0.57, -0.73, -2.29]]}], "infrared_active_frequencies_cm-1": [89, 103, 119, 165, 171, 181, 189, 220, 258, 277, 292, 302, 544, 547, 561], "permittivity_that_each_adds": [5.43, 3.34, 1.37, 0.97, 1.57, 0.39, 1.36, 0.09, 0.1, 1.49, 1.52, 1.6, 0.53, 0.54, 0.47], "other_optical_frequencies_cm-1": [60, 72, 98, 107, 108, 189, 398, 405, 420, 579, 581, 812], "highest_polar_longitudinal_frequency_cm-1": 700}, "ground_state": {"method": "r²SCAN", "program": "dft", "energy_above_hull_meV_per_atom": 0, "magnetic_order": "none"}, "notes_on_the_results": {"notes": ["Of the 20.8 that the ions add to the mean permittivity, 5.43 comes from the vibration at 89 cm⁻¹ (kinetic energy 51% Ba, 28% O and 19% W) and 3.34 from that at 103 cm⁻¹ (55% Ba, 21% W and 19% O). The polar vibrations' mean frequency, weighted by what each adds and taken over inverse squares, is 126 cm⁻¹.", "The lowest optical vibration's kinetic energy is 78% O and 22% Ba, and the highest one's 100% O.", "The structure's symmetry forbids piezoelectricity."]}, "run_times": {"this_property": ["r²SCAN DFPT Γ-point phonons, permittivity and Born charges with their ground state (10 atoms, 4×4×4 k-mesh, further k-points of its own for the field's response): 24 s on 16 vCPUs (AMD EPYC)."]}}